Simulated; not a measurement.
{"series": "recombinative desorption, as the site's atoms change (reaction: F* + H* → HF(g); crystal: Ge; face: (001)-2×1; cover of the other sites: none; site: facing atoms of two dimer rows)", "what_changes": "the site's atoms", "about": "These values are gathered from the members' own records, and the series may have further members that aren't given here. A pair of members is compared in the methods that have both. The methods disagree on it if two put it in opposite orders, each by more than any stated margin, and it's otherwise too close to tell if one is within that margin. Signs are counted likewise. A percentage is null where the mean size is within the margin. Agreement between methods doesn't show that they're right.", "quantities": [{"quantity": "the barrier from the lowest earlier minimum on the surface to the saddle, in eV", "methods_and_checks": ["Plane-wave PAW DFT on slabs in the DFT code, with no zero-point terms. A learned potential proposed the structures, r²SCAN+rVV10 converged them, and any other method is a single point on those. This sort of step missed our check against measurements. Against 6 measured barriers to the desorption of H₂ from Si, Ge and diamond, and of HCl and HBr from Ge, with zero-point terms added and the lowest of our mechanisms for each, r²SCAN+rVV10 was off by 0.33 eV on average (15% of their mean size), and too high in 4. On the same structures the error was 0.34 eV (15%) in HSE06-D3(BJ), 0.43 eV (19%) in rev-vdW-DF2, 0.49 eV (21%) in RPBE. Of 8 differences over 0.3 eV between those cases, r²SCAN+rVV10 had the right sign in 8, and was off by 0.63 eV (39%) on average. Most of the references rest on desorption peaks with an assumed prefactor, and are uncertain by about 15%. The largest misses, on diamond, are each for one mechanism. RPBE has no dispersion term, so can put a state that dispersion binds, as it does a large adsorbed molecule, far too high. The methods' agreement is therefore also counted without it."], "members": [{"member": "at facing atoms of two dimer rows (Ge–F and Ge–H)", "r²SCAN+rVV10": 1.79, "HSE06-D3(BJ)": 1.82, "rev-vdW-DF2": 1.44, "RPBE": 1.52}, {"member": "at facing atoms of two dimer rows (Ge–F and Sn–H)", "r²SCAN+rVV10": 1.45, "HSE06-D3(BJ)": 1.51, "rev-vdW-DF2": 1.15, "RPBE": 1.24}], "agreement": {"margin": 0.03, "all methods but RPBE": {"on_each_member's_sign": {"agree": 2, "disagree": 0}, "on_each_pair's_order": {"agree": 1, "disagree": 0}}, "all methods": {"on_each_member's_sign": {"agree": 2, "disagree": 0}, "on_each_pair's_order": {"agree": 1, "disagree": 0}}, "HSE06-D3(BJ) against r²SCAN+rVV10": {"on_each_member's_sign": {"agree": 2, "disagree": 0}, "on_each_pair's_order": {"agree": 1, "disagree": 0}, "mean_difference": 0.045, "mean_absolute_difference_as_percent_of_the_mean_size": 2.8, "mean_absolute_difference_in_changes_between_members_as_percent_of_their_mean_size": 8.8}, "rev-vdW-DF2 against r²SCAN+rVV10": {"on_each_member's_sign": {"agree": 2, "disagree": 0}, "on_each_pair's_order": {"agree": 1, "disagree": 0}, "mean_difference": -0.325, "mean_absolute_difference_as_percent_of_the_mean_size": 20.1, "mean_absolute_difference_in_changes_between_members_as_percent_of_their_mean_size": 14.7}, "RPBE against r²SCAN+rVV10": {"on_each_member's_sign": {"agree": 2, "disagree": 0}, "on_each_pair's_order": {"agree": 1, "disagree": 0}, "mean_difference": -0.24, "mean_absolute_difference_as_percent_of_the_mean_size": 14.8, "mean_absolute_difference_in_changes_between_members_as_percent_of_their_mean_size": 17.6}}}, {"quantity": "the largest rise on the whole way from the reactants to the products, any desorption included, in eV", "methods_and_checks": ["Plane-wave PAW DFT on slabs in the DFT code, with no zero-point terms. A learned potential proposed the structures, r²SCAN+rVV10 converged them, and any other method is a single point on those. This sort of step missed our check against measurements. Against 6 measured barriers to the desorption of H₂ from Si, Ge and diamond, and of HCl and HBr from Ge, with zero-point terms added and the lowest of our mechanisms for each, r²SCAN+rVV10 was off by 0.33 eV on average (15% of their mean size), and too high in 4. On the same structures the error was 0.34 eV (15%) in HSE06-D3(BJ), 0.43 eV (19%) in rev-vdW-DF2, 0.49 eV (21%) in RPBE. Of 8 differences over 0.3 eV between those cases, r²SCAN+rVV10 had the right sign in 8, and was off by 0.63 eV (39%) on average. Most of the references rest on desorption peaks with an assumed prefactor, and are uncertain by about 15%. The largest misses, on diamond, are each for one mechanism. RPBE has no dispersion term, so can put a state that dispersion binds, as it does a large adsorbed molecule, far too high. The methods' agreement is therefore also counted without it."], "members": [{"member": "at facing atoms of two dimer rows (Ge–F and Ge–H)", "r²SCAN+rVV10": 1.79, "HSE06-D3(BJ)": 1.82, "rev-vdW-DF2": 1.44, "RPBE": 1.52}, {"member": "at facing atoms of two dimer rows (Ge–F and Sn–H)", "r²SCAN+rVV10": 1.45, "HSE06-D3(BJ)": 1.51, "rev-vdW-DF2": 1.15, "RPBE": 1.24}], "agreement": {"margin": 0.03, "all methods but RPBE": {"on_each_member's_sign": {"agree": 2, "disagree": 0}, "on_each_pair's_order": {"agree": 1, "disagree": 0}}, "all methods": {"on_each_member's_sign": {"agree": 2, "disagree": 0}, "on_each_pair's_order": {"agree": 1, "disagree": 0}}, "HSE06-D3(BJ) against r²SCAN+rVV10": {"on_each_member's_sign": {"agree": 2, "disagree": 0}, "on_each_pair's_order": {"agree": 1, "disagree": 0}, "mean_difference": 0.045, "mean_absolute_difference_as_percent_of_the_mean_size": 2.8, "mean_absolute_difference_in_changes_between_members_as_percent_of_their_mean_size": 8.8}, "rev-vdW-DF2 against r²SCAN+rVV10": {"on_each_member's_sign": {"agree": 2, "disagree": 0}, "on_each_pair's_order": {"agree": 1, "disagree": 0}, "mean_difference": -0.325, "mean_absolute_difference_as_percent_of_the_mean_size": 20.1, "mean_absolute_difference_in_changes_between_members_as_percent_of_their_mean_size": 14.7}, "RPBE against r²SCAN+rVV10": {"on_each_member's_sign": {"agree": 2, "disagree": 0}, "on_each_pair's_order": {"agree": 1, "disagree": 0}, "mean_difference": -0.24, "mean_absolute_difference_as_percent_of_the_mean_size": 14.8, "mean_absolute_difference_in_changes_between_members_as_percent_of_their_mean_size": 17.6}}}, {"quantity": "the reaction energy, in eV", "methods_and_checks": ["Plane-wave PAW DFT on slabs in the DFT code, with no zero-point terms. A learned potential proposed the structures, r²SCAN+rVV10 converged them, and any other method is a single point on those. This sort of step missed our check against measurements. Against 6 measured barriers to the desorption of H₂ from Si, Ge and diamond, and of HCl and HBr from Ge, with zero-point terms added and the lowest of our mechanisms for each, r²SCAN+rVV10 was off by 0.33 eV on average (15% of their mean size), and too high in 4. On the same structures the error was 0.34 eV (15%) in HSE06-D3(BJ), 0.43 eV (19%) in rev-vdW-DF2, 0.49 eV (21%) in RPBE. Of 8 differences over 0.3 eV between those cases, r²SCAN+rVV10 had the right sign in 8, and was off by 0.63 eV (39%) on average. Most of the references rest on desorption peaks with an assumed prefactor, and are uncertain by about 15%. The largest misses, on diamond, are each for one mechanism. RPBE has no dispersion term, so can put a state that dispersion binds, as it does a large adsorbed molecule, far too high. The methods' agreement is therefore also counted without it."], "members": [{"member": "at facing atoms of two dimer rows (Ge–F and Ge–H)", "r²SCAN+rVV10": 1.32, "HSE06-D3(BJ)": 1.08, "rev-vdW-DF2": 0.98, "RPBE": 0.74}, {"member": "at facing atoms of two dimer rows (Ge–F and Sn–H)", "r²SCAN+rVV10": 0.93, "HSE06-D3(BJ)": 0.7, "rev-vdW-DF2": 0.62, "RPBE": 0.38}], "agreement": {"margin": 0.03, "all methods but RPBE": {"on_each_member's_sign": {"agree": 2, "disagree": 0}, "on_each_pair's_order": {"agree": 1, "disagree": 0}}, "all methods": {"on_each_member's_sign": {"agree": 2, "disagree": 0}, "on_each_pair's_order": {"agree": 1, "disagree": 0}}, "HSE06-D3(BJ) against r²SCAN+rVV10": {"on_each_member's_sign": {"agree": 2, "disagree": 0}, "on_each_pair's_order": {"agree": 1, "disagree": 0}, "mean_difference": -0.235, "mean_absolute_difference_as_percent_of_the_mean_size": 20.9, "mean_absolute_difference_in_changes_between_members_as_percent_of_their_mean_size": 2.6}, "rev-vdW-DF2 against r²SCAN+rVV10": {"on_each_member's_sign": {"agree": 2, "disagree": 0}, "on_each_pair's_order": {"agree": 1, "disagree": 0}, "mean_difference": -0.325, "mean_absolute_difference_as_percent_of_the_mean_size": 28.9, "mean_absolute_difference_in_changes_between_members_as_percent_of_their_mean_size": 7.7}, "RPBE against r²SCAN+rVV10": {"on_each_member's_sign": {"agree": 2, "disagree": 0}, "on_each_pair's_order": {"agree": 1, "disagree": 0}, "mean_difference": -0.565, "mean_absolute_difference_as_percent_of_the_mean_size": 50.2, "mean_absolute_difference_in_changes_between_members_as_percent_of_their_mean_size": 7.7}}}]}